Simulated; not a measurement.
{"formula": "Cs2K5O2Cl3", "space_group": "I4/mmm", "property": "refractive index and optical absorption", "method": {"name": "r²SCAN+rVV10 by independent particles, moved to HSE06's gap, without excitons, local fields, phonons or spin–orbit coupling", "program": "dft", "known_error": "In our tests on 54 crystals with direct gaps over 1.2 eV, it missed the refractive index measured below the gap by 3% on average, while Abbe numbers were about a quarter too high, and absorption near the edge was often only half the measured."}, "notes": ["The onsets share the error of HSE06's gap. In our tests on 150 semiconductors to which it gave 1 to 4 eV, HSE06 missed the measured gap by 0.3 eV on average, and was up to about 1 eV too narrow in ionic ones.", "The remaining notes are on the crystal's structure and ground state.", "The gap in r²SCAN+rVV10 is typically 20 to 30% too narrow, by our tests."], "structure": {"cell": {"a": 5.119, "c": 27.09}, "sites": [["Cs", "4e", 0, 0, 0.1941], ["K", "2a", 0, 0, 0], ["K", "8g", 0, 0.5, 0.0921], ["O", "4e", 0, 0, 0.0951], ["Cl", "2b", 0, 0, 0.5], ["Cl", "4e", 0, 0, 0.3299]], "relaxed_in": "r²SCAN+rVV10", "starting_structure": "a calculated one from the Alexandria database"}, "values": {"refractive_index_at_long_wavelengths": 1.62, "electronic_permittivity": 2.63, "refractive_index_at_589_nm": 1.66, "refractive_index_at_589_nm_by_polarisation": {"across c": 1.62, "along c": 1.74}, "birefringence_at_long_wavelengths": 0.083, "birefringence_at_589_nm": 0.111, "abbe_number": null, "onset_of_direct_absorption_at_1_per_μm_eV": 2.61, "onset_above_band_gap_eV": 0.14, "onset_of_direct_absorption_at_10_per_μm_eV": 5.62, "direct_absorption_at_589_nm_per_μm": 0, "efficiency_of_an_ideal_solar_cell_0.5_μm_thick_by_direct_absorption_percent": 9.1}, "ground_state": {"method": "r²SCAN+rVV10", "program": "dft", "energy_above_hull_meV_per_atom": 18, "magnetic_order": "none"}, "notes_on_the_results": {"notes": ["Every transition is moved up by 0.91 eV, which makes the least direct gap 2.47 eV, as in HSE06. That is also its band gap.", "The transition across r²SCAN+rVV10's least direct gap, at Γ, is weak: its Kane energy 2|p|²/m is 0.18 eV, as a mean over polarisations (0.28 across c and 0.00 along c). That is summed over the 2 transitions within about 0.03 eV of the lowest. No transition at that point up to 3.0 eV higher has a mean Kane energy of 1 eV.", "Some polarisation reaches 1 per μm at 2.59 eV, and at 3.05 eV all of them do, a spread of 0.46 eV. By axis, it is first reached at 3.05 eV across c and 2.59 eV along c.", "Up to 9 eV, the mean ε₂, smoothed by 0.1 eV, has peaks of 0.50 at 4.7 eV and 2.3 at 7.9 eV.", "The mean index rises by 0.0625 from 656 to 486 nm, for an Abbe number of 10.6, which doesn't count, since the crystal absorbs at or near those wavelengths.", "Sunlight (AM1.5G) offers 6.6 mA/cm² above the band gap of 2.47 eV, of which a film 500 nm thick on a mirror, with no reflection at its front, absorbs 4.6. With only the radiative loss of a perfect absorber with that gap, a film's efficiency would be 9.1%."]}, "run_times": {"this_property": ["HSE06 single point with band energies (12 atoms, 25 k-points, bands at 4 k-points): 10 s on 16 vCPUs (AMD EPYC).", "r²SCAN+rVV10 single point with independent-particle optics (12 atoms, 49 k-points, 111 bands, k·p interpolation between the k-points): 42 s on 4 vCPUs (Intel Xeon).", "r²SCAN+rVV10 single point with independent-particle optics (12 atoms, 49 k-points, 1 k-point for the optics, 23 empty bands): 30 s on 4 vCPUs (Intel Xeon).", "Together these used 7.5 vCPU-minutes."]}}